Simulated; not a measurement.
{"formula": "Rb3PaO4", "space_group": "Cmmm", "property": "Bader charges", "method": {"name": "r²SCAN, with Bader's analysis of the density", "program": "our DFT code", "known_error": "In our tests on over 100 crystals, our DFT code's and VASP's mean charges of an element differed by 0.01 e in the median, and by about 0.3 e at most, in perchlorates, where our DFT code's match a calculation with all the electrons."}, "notes": ["Sites are numbered by element in the order of the structure's list, and are given only where an element's atoms differ by 0.05 e or more.", "A Bader charge is not an oxidation state: in a salt it's usually smaller, and in an alloy it also counts how the atoms share the space.", "Our own script averages the atoms' charges, and gives any maximum of the density on a bond between two like atoms of a non-metal or metalloid to those atoms.", "The values leave out spin–orbit coupling.", "The remaining notes are on the crystal's structure and ground state.", "Few compounds of Pa have been made, so a missing competing phase is likelier than usual.", "Where empty 5f levels set the gap, that in r²SCAN can be far narrower than a hybrid functional's, and we haven't tested it against measurement.", "With spin–orbit coupling a gap in r²SCAN is usually too narrow, so it needn't be nearer the real one than the gap without."], "caution": "The crystal's structure or ground state is in some doubt; see the notes after the results.", "values": {"mean_charges_e": {"Rb": 0.82, "Pa": 2.84, "O": -1.33}, "charges_of_unlike_sites_e": {"O1": -1.37, "O2": -1.28}, "mean_basin_volumes_Å3": {"Rb": 26.1, "Pa": 16.8, "O": 16.9}}, "structure": {"cell": {"a": 7.66, "b": 11.605, "c": 3.668}, "sites": [["Rb", "2a", 0, 0, 0], ["Rb", "4f", 0.25, 0.25, 0.5], ["Pa", "2b", 0.5, 0, 0], ["O", "4h", 0.3088, 0, 0.5], ["O", "4i", 0, 0.3253, 0]], "relaxed_in": "r²SCAN", "starting_structure": "a calculated one from the Alexandria database"}, "ground_state": {"method": "r²SCAN", "program": "our DFT code", "energy_above_hull_meV_per_atom": 36, "magnetic_order": "none"}, "notes_on_the_results": {"notes": ["The remaining notes are on the crystal's structure and ground state.", "The crystal lies 36 meV per atom above another structure of this formula, one built by analogy with a form of Rb₃PuO₄, in space group P2/c."]}, "run_times": {"this_property": ["Our DFT code, r²SCAN single point with Bader charges (8 atoms, 250 k-points): 30 s on 4 vCPUs (Intel Xeon)."]}}